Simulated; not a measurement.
{"formula": "Ag3SnSb", "space_group": "P2_1/m", "property": "Mössbauer parameters", "of": {"nucleus": "119Sn"}, "method": {"name": "r²SCAN", "program": "dft", "known_error": "In our tests its isomer shifts missed 27 measured ones by 0.12 mm/s on average, and its splittings were typically a quarter off, and too large for tin(II)."}, "notes": ["The parameters are for atoms at rest. Velocities are for the γ ray of 23.87 keV. The splitting has the sign of eQVzz, for the excited level's tabulated quadrupole moment Q of −132 mb (Stone, IAEA, INDC(NDS)-0833, 2021).", "The isomer shift is against CaSnO₃ or SnO₂, from the density at the nucleus by a straight line that is fitted to the measured shifts of 27 sites. How well it ranks similar crystals hasn't been tested.", "Spin–orbit coupling is left out, which can move the gradients at and beside Sn and Sb. In our tests it moved some heavy elements' by next to nothing, and Bi's in Bi₂Se₃ by over half."], "values": {"sites": {"Sn": {"isomer_shift_mm_per_s": 2.43, "quadrupole_splitting_mm_per_s": -0.55, "Vzz_1e21_V_per_m2": 6.38, "asymmetry": 0.55, "Vzz_axis": "towards a neighbouring Ag"}}}, "structure": {"cell": {"a": 5.896, "b": 4.34, "c": 8.555, "beta": 100.59}, "sites": [["Ag", "2e", 0.0456, 0.25, 0.223], ["Ag", "2e", 0.1458, 0.25, 0.5827], ["Ag", "2e", 0.563, 0.25, 0.2386], ["Sn", "2e", 0.6628, 0.25, 0.6068], ["Sb", "2e", 0.2445, 0.25, 0.9427]], "relaxed_in": "r²SCAN", "starting_structure": "a calculated one from the Alexandria database"}, "ground_state": {"method": "r²SCAN", "program": "dft", "energy_above_hull_meV_per_atom": 114, "magnetic_order": "none"}, "notes_on_the_results": {"notes": ["By Löwdin's projections, Sn's valence shell holds 1.69 s and 2.95 p electrons, of which the p orbital along the axis of Vzz holds 0.91 electrons, and the two across it 1.02 each on average. These counts move charge from anions to cations, so they compare only between sites with like neighbours, and to about 0.03 electron. In our tests an imbalance of under 0.2 electron followed the gradient poorly. In a few test crystals an s electron was worth about +3.6 mm/s of shift, and a p electron −0.4."]}, "run_times": {"this_property": ["r²SCAN single point with electric field gradients, 2 runs (10 atoms): 28 s (880 k-points) and 61 s (1,848 k-points) on 16 vCPUs (Intel Xeon).", "r²SCAN single point (10 atoms, 420 k-points): 39 s on 16 vCPUs (Intel Xeon).", "Together these used 34 vCPU-minutes."]}}